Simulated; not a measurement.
{"formula": "NaBiIn4S8", "space_group": "R3m", "property": "Bader charges", "method": {"name": "r²SCAN+rVV10, with Bader's analysis of the density", "program": "our DFT code", "known_error": "In our tests on over 100 crystals, our DFT code's and VASP's mean charges of an element differed by 0.01 e in the median, and by about 0.3 e at most, in perchlorates, where our DFT code's match a calculation with all the electrons."}, "notes": ["Sites are numbered by element in the order of the structure's list, and are given only where an element's atoms differ by 0.05 e or more.", "A Bader charge is not an oxidation state: in a salt it's usually smaller, and in an alloy it also counts how the atoms share the space.", "Our own script averages the atoms' charges, and gives any maximum of the density on a bond between two like atoms of a non-metal or metalloid to those atoms.", "The values leave out spin–orbit coupling.", "The remaining notes are on the crystal's structure and ground state.", "Without spin–orbit coupling, the gap in r²SCAN+rVV10 of a compound of Pb, Bi or Po can be far wider than the real one, as it is in PbTe and Bi₂Te₃."], "values": {"mean_charges_e": {"Na": 0.84, "Bi": 1.39, "In": 1.44, "S": -1.0}, "charges_of_unlike_sites_e": {"In1": 1.37, "In2": 1.46, "S1": -1.05, "S2": -0.98, "S3": -0.98, "S4": -1.01}, "mean_basin_volumes_Å3": {"Na": 9.3, "Bi": 21.5, "In": 16.7, "S": 30.2}}, "structure": {"cell": {"a": 7.79, "c": 19.385}, "sites": [["Na", "3a", 0, 0, 0], ["Bi", "3a", 0, 0, 0.3645], ["In", "3a", 0, 0, 0.7493], ["In", "9b", 0.1593, 0.8407, 0.2062], ["S", "3a", 0, 0, 0.1328], ["S", "3a", 0, 0, 0.6151], ["S", "9b", 0.1608, 0.8392, 0.4642], ["S", "9b", 0.1761, 0.8239, 0.947]], "relaxed_in": "r²SCAN+rVV10", "starting_structure": "a calculated one from the Alexandria database"}, "ground_state": {"method": "r²SCAN+rVV10", "program": "our DFT code", "energy_above_hull_meV_per_atom": 51, "magnetic_order": "none"}, "run_times": {"this_property": ["Our DFT code, r²SCAN+rVV10 single point with Bader charges (14 atoms, 5×5×5 k-mesh): 53 s on 4 vCPUs (Intel Xeon)."]}}